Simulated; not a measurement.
{"formula": "Cu2ZnO4", "space_group": "Fd-3m", "property": "shifts of the vibrations at Γ with pressure", "method": {"name": "harmonic modes at Γ, from force constants by displacements in r²SCAN, in cells with 1% less and more volume, with the shape and atoms relaxed, in the same magnetic order", "program": "The DFT code, with our own scripts for the modes and their slopes", "known_error": "We haven't tested a magnet's slopes against measurement, but in 14 insulators without moments, half of 62 measured slopes, all under 10 cm⁻¹ per GPa, were met within 0.4."}, "notes": ["A Grüneisen parameter is −d ln ν/d ln V, and a slope is that times the frequency over the bulk modulus, both at zero pressure and 0 K.", "In our tests, two codes' Grüneisen parameters differed by up to 0.15 for lines above 170 cm⁻¹, and mostly by up to 0.4 for those from 90 to 150, and none under 90 was compared. For a line near 90 cm⁻¹ that pressure softens fast, they were −5.9 and −4.4.", "Polar modes are taken at their transverse frequencies.", "The remaining notes are on the crystal's structure and ground state.", "A non-collinear magnetic order, of which none was calculated, may be lower.", "r²SCAN can choose the wrong magnetic order, or give one to a crystal that really has none."], "caution": "The crystal's structure or ground state is in some doubt; see the notes after the results.", "structure": {"origin_choice": 2, "cell": {"a": 8.268}, "sites": [["Cu", "16c", 0, 0, 0], ["Zn", "8b", 0.375, 0.375, 0.375], ["O", "32e", 0.239, 0.239, 0.239]], "relaxed_in": "r²SCAN", "starting_structure": "a calculated one from the Materials Project"}, "values": {"highest_mode_slope_cm-1_per_GPa": 5.2, "highest_mode_gruneisen_parameter": 1.47, "least_gruneisen_parameter_of_modes_from_50_cm-1": 0.01, "modes": [{"frequency_cm-1": 166, "symmetry": "T2g", "allowed_in": "Raman", "gruneisen_parameter": 1.2, "slope_cm-1_per_GPa": 1.1, "kinetic_energy_and_motion": "Zn 92%"}, {"frequency_cm-1": 172, "symmetry": "T1u", "allowed_in": "infrared", "gruneisen_parameter": 0.79, "slope_cm-1_per_GPa": 0.7, "kinetic_energy_and_motion": "Zn 57%, Cu 32%"}, {"frequency_cm-1": 175, "symmetry": "T2u", "allowed_in": "neither Raman nor infrared", "gruneisen_parameter": 0.01, "slope_cm-1_per_GPa": 0.0, "kinetic_energy_and_motion": "Cu 84%, O 16%"}, {"frequency_cm-1": 260, "symmetry": "Eu", "allowed_in": "neither Raman nor infrared", "gruneisen_parameter": 1.08, "slope_cm-1_per_GPa": 1.5, "kinetic_energy_and_motion": "Cu 98%"}, {"frequency_cm-1": 310, "symmetry": "T1u", "allowed_in": "infrared", "gruneisen_parameter": 1.44, "slope_cm-1_per_GPa": 2.4, "kinetic_energy_and_motion": "Cu 80%"}, {"frequency_cm-1": 350, "symmetry": "T1g", "allowed_in": "neither Raman nor infrared", "gruneisen_parameter": 1.58, "slope_cm-1_per_GPa": 3.0, "kinetic_energy_and_motion": "O 100%; stretches Cu–O"}, {"frequency_cm-1": 370, "symmetry": "Eg", "allowed_in": "Raman", "gruneisen_parameter": 1.4, "slope_cm-1_per_GPa": 2.8, "kinetic_energy_and_motion": "O 100%; stretches Cu–O"}, {"frequency_cm-1": 374, "symmetry": "A2u", "allowed_in": "neither Raman nor infrared", "gruneisen_parameter": 1.21, "slope_cm-1_per_GPa": 2.5, "kinetic_energy_and_motion": "Cu 99%"}, {"frequency_cm-1": 445, "symmetry": "T2u", "allowed_in": "neither Raman nor infrared", "gruneisen_parameter": 1.55, "slope_cm-1_per_GPa": 3.7, "kinetic_energy_and_motion": "O 84%, Cu 16%; stretches Cu–O"}, {"frequency_cm-1": 449, "symmetry": "T1u", "allowed_in": "infrared", "gruneisen_parameter": 1.51, "slope_cm-1_per_GPa": 3.7, "kinetic_energy_and_motion": "O 71%, Cu 29%; stretches Cu–O"}, {"frequency_cm-1": 452, "symmetry": "T2g", "allowed_in": "Raman", "gruneisen_parameter": 1.75, "slope_cm-1_per_GPa": 4.3, "kinetic_energy_and_motion": "O 94%; stretches Cu–O"}, {"frequency_cm-1": 502, "symmetry": "Eu", "allowed_in": "neither Raman nor infrared", "gruneisen_parameter": 1.28, "slope_cm-1_per_GPa": 3.5, "kinetic_energy_and_motion": "O 98%; stretches Cu–O"}, {"frequency_cm-1": 561, "symmetry": "T2g", "allowed_in": "Raman", "gruneisen_parameter": 1.67, "slope_cm-1_per_GPa": 5.0, "kinetic_energy_and_motion": "O 97%"}, {"frequency_cm-1": 579, "symmetry": "T1u", "allowed_in": "infrared", "gruneisen_parameter": 1.84, "slope_cm-1_per_GPa": 5.8, "kinetic_energy_and_motion": "O 89%; stretches Cu–O and Zn–O"}, {"frequency_cm-1": 650, "symmetry": "A2u", "allowed_in": "neither Raman nor infrared", "gruneisen_parameter": 1.55, "slope_cm-1_per_GPa": 5.4, "kinetic_energy_and_motion": "O 99%; stretches Zn–O and Cu–O"}, {"frequency_cm-1": 654, "symmetry": "A1g", "allowed_in": "Raman", "gruneisen_parameter": 1.47, "slope_cm-1_per_GPa": 5.2, "kinetic_energy_and_motion": "O 100%; stretches Zn–O and Cu–O"}], "bulk_modulus_GPa": 185}, "ground_state": {"method": "r²SCAN", "program": "dft", "energy_above_hull_meV_per_atom": 0, "magnetic_order": "ferromagnetic"}, "notes_on_the_results": {"notes": ["A separate calculation of its harmonic spectrum, by frozen waves, found no imaginary mode at its own wavevectors.", "The remaining notes are on the crystal's structure and ground state.", "Without a U, the gap in r²SCAN of a compound with moments on an open d shell can be several times too narrow."]}, "run_times": {"this_property": ["r²SCAN relaxation in a fixed cell, 3 runs (14 atoms, 7×7×7 k-mesh, spin-polarised): from 9 s (1 step) to 10 s (3 steps) on 16 vCPUs (AMD EPYC), summing to 28 s.", "r²SCAN finite-difference Γ-point phonons with their ground state, 3 runs (14 atoms, 6×6×6 k-mesh, spin-polarised): 48 to 61 s each on 16 vCPUs (AMD EPYC), summing to 2.6 min.", "Together these used 50 vCPU-minutes."]}}